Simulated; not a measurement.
{"material": "amorphous SiO₂/largely crystalline HfO₂ with an oxide layer of 75% B and 25% La", "family": "dipole layers between amorphous silica and largely crystalline hafnia", "design": {"dopant": "B", "codopant": "La", "share": 25}, "added_cations_1e14_per_cm2": {"B": 5.44, "La": 1.81}, "method": "Learned potentials made this structure. NEP89 quenched the two films, and PET-MAD relaxed them, and then, with every mass set to 25 u, melted the middle of the stack at 5000 K, held it at 3200 K for 4.5 ps, cooled it to 1400 K in 9 ps and then to 100 K, and relaxed it. r²SCAN at 500 eV (PAW, Γ point, dipole correction) then relaxed it for up to 12 steps, towards 0.12 eV/Å. Atoms tagged 0 stayed where the potentials put them, and those tagged 2 moved as one body. The undoped stacks' and crystalline oxides' values were calculated beforehand in the DFT code, with the same PAW files. A threshold shift is the vacuum step of a blank, which is the same stack with a layer of HfO₂, less this stack's.", "check_against_measurements": "This method missed its check: for six elements, differences between mean shifts were 0.32 V off, where 0.25 was allowed and predicting no change gives 0.44. That supports a large change's direction, and not its size. The other quantities are unchecked.", "limits": "There is no silicon channel, gate metal or fixed charge, and the layer was put at the interface by hand. The potentials have no explicit long-range electrostatics. PET-MAD's energies favour large dipoles more than r²SCAN's do, so it probably exaggerates differences between layers. The slab's free faces can set its gap. The melt's height is fixed by an assumed volume for each oxide, which the added thickness mostly repeats.", "note": "This is one small glass. Its step scatters from glass to glass by 0.6 to 1.2 V, depending on the layer, so only the mean of many is a prediction. A state's shares are as the DFT code divides it among the atoms, and another division would give other shares.", "zero_of_the_shifts": "The blank only adds HfO₂ to HfO₂, which should shift nothing, yet its vacuum step lies 0.26 ± 0.05 V from that of the stack with no layer, for an unknown cause. So the zero of these shifts is unsure by about that much, and those from the blank were mostly more negative than the measured ones.", "threshold_shift_of_all_cells_V": {"mean": -0.348, "standard_error": 0.078, "cells": 126, "mean_from_the_stack_with_no_layer": -0.085}, "r2SCAN": {"vacuum_step_hafnia_less_silica_eV": -0.844, "slab_gap_eV": 4.604, "highest_filled_state_shares": {"O": 0.95, "Si": 0.0, "Hf": 0.05, "B": 0.0, "La": 0.0}, "lowest_empty_state_shares": {"O": 0.4, "Si": 0.0, "Hf": 0.6, "B": 0.0, "La": 0.0}, "threshold_shift_V": -0.122, "largest_force_left_eV_per_angstrom": 0.117, "dopants": {"B": {"effective_coordination_number": 2.92, "oxygen_bond_angstrom": 1.368, "share_of_its_oxygens_on_Si": 0.33, "share_of_its_oxygens_on_Hf": 0.4}, "La": {"effective_coordination_number": 5.06, "oxygen_bond_angstrom": 2.363, "share_of_its_oxygens_on_Si": 0.36, "share_of_its_oxygens_on_Hf": 0.36}}, "Si_O_Si_bridges": 44, "oxygens_on_one_Si": 8, "O_O_bonds": 0}, "HSE06_on_that_structure": {"vacuum_step_hafnia_less_silica_eV": -0.927, "slab_gap_eV": 5.697}, "structure_from_the_learned_potentials": {"cell_angstrom": [10.5, 10.5, 29.0], "elements": "O Si Si Si O O O Si O O O O O O O Si O O Si Si O O Si O O Si O O Si O Si O Si O Si O O O Si O O O O O Si Si O O O Si O O O O Si O O Si O O O O O Si O Si O Si Si Si O O O O Hf O O O Hf Hf O Hf O Hf Hf O O Hf O O O O Hf O O O O Hf Hf O O O Hf O O Hf O O O O Hf O Hf Hf O O Hf Hf Hf O O O O O O O O O Hf O O Hf Hf Hf Hf O O O O Hf O O O O B La O O La B O O O B O O O O B B O B O O", "tags": "00010101100101010011101101110001011110000001000010010101011110101100010112121211111222221212111212222222112122211212121121221211112122121122211111111111111111111111", "positions_angstrom": [[7.743, 0.365, 5.641], [9.655, 6.299, 8.26], [7.18, 1.645, 6.516], [8.752, 7.134, 11.135], [1.966, 5.513, 5.843], [2.812, 4.105, 9.813], [10.245, 7.582, 7.474], [2.444, 9.245, 10.352], [2.636, 0.96, 13.462], [6.762, 8.245, 5.446], [7.498, 1.3, 8.094], [9.55, 0.808, 10.322], [8.402, 5.485, 7.609], [6.178, 5.788, 18.121], [0.429, 5.288, 8.181], [9.704, 9.71, 13.946], [3.124, 0.401, 6.867], [3.268, 7.054, 7.605], [2.068, 10.437, 14.599], [2.987, 4.472, 11.388], [7.277, 7.163, 11.725], [9.973, 4.476, 5.889], [4.087, 7.091, 11.058], [4.815, 8.25, 12.002], [5.882, 6.712, 7.434], [1.451, 4.76, 13.769], [9.356, 8.623, 10.827], [7.297, 10.134, 10.221], [1.796, 0.036, 7.737], [5.55, 1.588, 6.316], [4.544, 6.226, 8.192], [1.202, 10.082, 10.917], [3.195, 3.532, 8.284], [9.142, 6.42, 9.756], [2.073, 2.247, 12.691], [1.174, 3.141, 13.761], [0.282, 5.663, 14.428], [1.057, 1.199, 8.632], [6.973, 10.341, 8.643], [4.412, 6.795, 5.307], [4.245, 4.676, 7.809], [9.366, 8.758, 5.455], [4.045, 2.17, 8.392], [4.089, 5.638, 11.76], [7.913, 9.271, 6.035], [8.308, 4.665, 6.212], [7.144, 5.593, 5.408], [2.264, 9.379, 8.783], [3.359, 3.119, 12.204], [2.872, 6.86, 6.027], [5.365, 10.351, 8.285], [4.815, 6.781, 9.674], [7.734, 9.245, 7.684], [2.591, 7.7, 10.818], [6.051, 6.814, 5.822], [1.184, 2.057, 11.324], [7.751, 3.126, 6.186], [8.737, 10.088, 11.027], [0.818, 9.738, 13.816], [3.212, 9.284, 14.871], [2.7, 5.08, 14.746], [1.903, 3.441, 7.272], [9.621, 6.34, 12.282], [0.908, 4.65, 6.749], [1.681, 5.077, 12.178], [9.561, 6.542, 13.868], [0.64, 10.018, 6.766], [0.274, 8.526, 6.275], [4.538, 0.976, 7.434], [0.651, 0.968, 10.242], [1.712, 7.989, 5.637], [8.826, 10.287, 12.649], [8.758, 4.182, 19.456], [2.167, 5.8, 21.872], [9.847, 2.281, 19.511], [10.14, 2.304, 21.665], [5.945, 0.587, 20.074], [2.168, 9.3, 21.875], [4.545, 2.25, 19.55], [4.715, 5.798, 19.558], [4.526, 6.566, 14.873], [9.965, 5.838, 19.572], [0.922, 9.254, 18.116], [3.633, 9.299, 23.272], [6.298, 0.556, 22.17], [7.413, 2.307, 21.873], [4.885, 5.805, 21.688], [6.298, 7.554, 22.171], [0.681, 2.415, 18.006], [4.928, 0.553, 23.645], [3.294, 5.692, 18.039], [7.744, 4.056, 23.689], [9.935, 9.315, 19.507], [5.996, 4.04, 20.024], [0.764, 4.046, 20.046], [7.41, 9.305, 21.875], [8.511, 9.38, 18.067], [3.633, 2.298, 23.272], [8.89, 2.304, 23.253], [10.182, 7.554, 23.62], [7.742, 0.557, 23.688], [10.139, 5.803, 21.665], [3.632, 5.799, 23.27], [4.885, 9.304, 21.689], [0.796, 7.507, 19.996], [1.885, 0.717, 18.02], [2.485, 7.548, 23.689], [5.965, 9.308, 18.237], [2.485, 4.049, 23.688], [4.929, 7.55, 23.645], [1.053, 0.549, 22.153], [6.892, 8.357, 16.074], [2.037, 7.427, 18.241], [1.053, 4.049, 22.15], [3.176, 2.416, 17.977], [2.485, 0.549, 23.693], [7.143, 3.928, 18.278], [8.89, 5.803, 23.253], [2.085, 4.066, 18.473], [3.49, 4.03, 19.921], [10.184, 4.051, 23.621], [8.758, 7.429, 19.558], [10.181, 0.554, 23.621], [4.929, 4.053, 23.646], [6.016, 7.518, 20.023], [4.886, 2.306, 21.689], [5.939, 2.302, 18.106], [9.346, 8.12, 14.156], [4.628, 9.261, 19.638], [3.461, 7.6, 19.669], [2.168, 2.298, 21.874], [7.266, 7.676, 18.118], [1.053, 7.55, 22.15], [8.889, 9.303, 23.253], [7.245, 0.498, 18.428], [7.412, 5.804, 21.873], [0.764, 5.754, 18.037], [8.432, 2.174, 17.886], [7.743, 7.554, 23.687], [6.298, 4.055, 22.171], [10.138, 9.304, 21.665], [3.45, 0.387, 19.382], [0.751, 0.624, 19.899], [8.744, 0.576, 19.866], [4.699, 9.646, 11.754], [6.33, 7.348, 13.848], [2.493, 7.22, 15.882], [6.594, 1.571, 13.825], [8.207, 2.03, 15.327], [6.726, 9.653, 15.689], [6.3, 9.735, 14.331], [3.797, 10.021, 10.813], [8.546, 6.34, 17.05], [3.275, 6.259, 15.163], [3.327, 8.876, 17.274], [8.26, 5.877, 14.656], [9.302, 0.138, 15.154], [1.766, 0.608, 16.015], [6.11, 0.384, 13.521], [8.185, 5.521, 16.046], [7.665, 4.28, 16.272], [3.102, 8.507, 15.996], [6.882, 0.323, 16.357], [5.405, 0.099, 12.372]]}, "structure_after_r2SCAN": {"cell_angstrom": [10.5, 10.5, 29.0], "elements": "O Si Si Si O O O Si O O O O O O O Si O O Si Si O O Si O O Si O O Si O Si O Si O Si O O O Si O O O O O Si Si O O O Si O O O O Si O O Si O O O O O Si O Si O Si Si Si O O O O Hf O O O Hf Hf O Hf O Hf Hf O O Hf O O O O Hf O O O O Hf Hf O O O Hf O O Hf O O O O Hf O Hf Hf O O Hf Hf Hf O O O O O O O O O Hf O O Hf Hf Hf Hf O O O O Hf O O O O B La O O La B O O O B O O O O B B O B O O", "tags": "00010101100101010011101101110001011110000001000010010101011110101100010112121211111222221212111212222222112122211212121121221211112122121122211111111111111111111111", "positions_angstrom": [[7.743, 0.365, 5.641], [9.655, 6.299, 8.26], [7.18, 1.645, 6.516], [8.69, 7.077, 11.113], [1.966, 5.513, 5.843], [2.795, 4.081, 9.812], [10.245, 7.582, 7.474], [2.359, 9.206, 10.349], [2.502, 0.844, 13.387], [6.762, 8.245, 5.446], [7.498, 1.3, 8.094], [9.498, 0.752, 10.284], [8.402, 5.485, 7.609], [5.761, 5.616, 17.934], [0.429, 5.288, 8.181], [9.614, 9.564, 13.926], [3.124, 0.401, 6.867], [3.268, 7.054, 7.605], [1.932, 10.309, 14.509], [2.916, 4.423, 11.396], [7.201, 7.092, 11.66], [9.973, 4.476, 5.889], [3.995, 7.055, 11.04], [4.73, 8.217, 11.967], [5.882, 6.712, 7.434], [1.325, 4.668, 13.743], [9.305, 8.56, 10.801], [7.264, 10.092, 10.211], [1.796, 0.036, 7.737], [5.55, 1.588, 6.316], [4.544, 6.226, 8.192], [1.114, 10.04, 10.892], [3.195, 3.532, 8.284], [9.133, 6.369, 9.748], [1.99, 2.176, 12.664], [1.074, 3.048, 13.732], [0.117, 5.513, 14.408], [1.057, 1.199, 8.632], [6.973, 10.341, 8.643], [4.412, 6.795, 5.307], [4.245, 4.676, 7.809], [9.366, 8.758, 5.455], [4.045, 2.17, 8.392], [3.996, 5.614, 11.77], [7.913, 9.271, 6.035], [8.308, 4.665, 6.212], [7.144, 5.593, 5.408], [2.264, 9.379, 8.783], [3.279, 3.068, 12.215], [2.872, 6.86, 6.027], [5.365, 10.351, 8.285], [4.774, 6.748, 9.684], [7.734, 9.245, 7.684], [2.501, 7.652, 10.788], [6.051, 6.814, 5.822], [1.109, 2.032, 11.291], [7.751, 3.126, 6.186], [8.702, 10.03, 11.011], [0.726, 9.533, 13.733], [3.103, 9.209, 14.863], [2.559, 4.989, 14.726], [1.903, 3.441, 7.272], [9.532, 6.257, 12.257], [0.908, 4.65, 6.749], [1.586, 5.008, 12.161], [9.414, 6.418, 13.841], [0.64, 10.018, 6.766], [0.274, 8.526, 6.275], [4.538, 0.976, 7.434], [0.594, 0.938, 10.217], [1.712, 7.989, 5.637], [8.792, 10.206, 12.627], [8.298, 4.021, 19.288], [1.682, 5.627, 21.687], [9.412, 2.126, 19.336], [9.655, 2.132, 21.48], [5.483, 0.404, 19.887], [1.683, 9.128, 21.69], [4.11, 2.086, 19.373], [4.278, 5.63, 19.371], [4.375, 6.482, 14.915], [9.502, 5.673, 19.374], [0.518, 9.086, 17.939], [3.149, 9.126, 23.087], [5.813, 0.383, 21.985], [6.928, 2.135, 21.688], [4.401, 5.633, 21.503], [5.813, 7.381, 21.985], [0.241, 2.238, 17.81], [4.444, 0.38, 23.46], [2.878, 5.524, 17.862], [7.259, 3.883, 23.504], [9.516, 9.153, 19.337], [5.538, 3.866, 19.833], [0.301, 3.872, 19.853], [6.926, 9.133, 21.69], [8.105, 9.205, 17.931], [3.149, 2.126, 23.087], [8.406, 2.132, 23.068], [9.698, 7.382, 23.434], [7.257, 0.384, 23.503], [9.654, 5.631, 21.48], [3.148, 5.627, 23.085], [4.4, 9.132, 21.504], [0.339, 7.338, 19.811], [1.478, 0.554, 17.884], [2.001, 7.376, 23.503], [5.564, 9.147, 18.042], [2.001, 3.877, 23.503], [4.444, 7.378, 23.46], [0.569, 0.377, 21.968], [6.635, 8.209, 15.928], [1.61, 7.263, 18.103], [0.569, 3.876, 21.965], [2.75, 2.256, 17.82], [2.0, 0.376, 23.508], [6.701, 3.753, 18.1], [8.406, 5.63, 23.067], [1.658, 3.902, 18.303], [3.035, 3.871, 19.754], [9.699, 3.878, 23.436], [8.306, 7.268, 19.436], [9.696, 0.381, 23.436], [4.444, 3.88, 23.461], [5.557, 7.357, 19.823], [4.402, 2.133, 21.504], [5.512, 2.122, 17.928], [9.195, 7.989, 14.144], [4.178, 9.09, 19.414], [3.01, 7.412, 19.538], [1.683, 2.125, 21.689], [6.857, 7.511, 17.984], [0.568, 7.378, 21.965], [8.404, 9.131, 23.068], [6.824, 0.33, 18.274], [6.928, 5.632, 21.688], [0.35, 5.596, 17.866], [8.011, 2.022, 17.743], [7.259, 7.381, 23.502], [5.813, 3.882, 21.986], [9.654, 9.131, 21.48], [3.002, 0.24, 19.258], [0.3, 0.457, 19.722], [8.301, 0.422, 19.706], [4.633, 9.609, 11.699], [6.161, 7.166, 13.762], [2.282, 7.15, 15.79], [6.623, 1.448, 13.7], [8.141, 1.878, 15.28], [6.554, 9.507, 15.522], [6.28, 9.594, 14.136], [3.701, 9.986, 10.8], [8.206, 6.164, 16.987], [3.112, 6.178, 15.149], [2.995, 8.783, 17.266], [8.096, 5.735, 14.579], [9.238, -0.034, 15.158], [1.523, 0.487, 15.883], [6.112, 0.28, 13.383], [7.916, 5.356, 15.952], [7.37, 4.122, 16.122], [2.892, 8.424, 15.968], [6.664, 0.17, 16.196], [5.36, 0.076, 12.252]]}, "run_times": ["melt and quench of 2 cells with the learned potential PET-MAD, 64 runs (164 atoms): 2,804 to 8,060 s each on 4 vCPUs (AMD EPYC, Intel Xeon).", "r²SCAN relaxation, 128 runs (164 atoms): 140 to 1,223 s each on 16 vCPUs (AMD EPYC, Intel Xeon).", "HSE06 single point, 4 runs (164 atoms): 433 to 554 s each on 16 vCPUs (AMD EPYC)."]}